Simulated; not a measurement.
{"formula": "LaMg4Cu2", "space_group": "Cmmm", "property": "optical response and colour of a metal", "method": {"name": "r²SCAN", "program": "dft", "known_error": "In our tests on 21 metals, its reflectance near 633 nm missed the measured one by 4 percentage points in the median, but by 19 to 28 in copper, TiN and AuAl₂, and in an earlier test by 38 in VN."}, "notes": ["The spectrum is that of independent particles, without local fields or spin–orbit coupling. The free electrons' damping isn't calculated, but taken as 0.1 eV. The transitions between bands are smeared by 0.1 eV, and their lifetimes, which would smooth peaks and dips, are left out.", "A reflectance is a flat surface's at normal incidence, and the colour is that of its mirror reflection in daylight. They and ε are means over polarisations. The film is free-standing and has that mean ε, and the sunlight is AM1.5G. The sphere is far smaller than the wavelength, and a value for a range is a mean over photon energy. The dip is the lowest clear local minimum from 390 to 750 nm, and its place is only rough.", "r²SCAN puts the filled d bands of Cu too high, so any transitions from them begin too low, in a true metal by some tenths of an eV. r²SCAN misplaces the f levels of La, so the transitions from or to them are unreliable.", "The lowest plasmon is taken as the first energy at which ε₁ rises through zero with an ε₂ under 2, or under 5 if that zero is sharp. The strongest peak of energy loss can lie far higher. Over 8 eV ε₁ often grazes zero, so the plasmon can be many eV wide, and another zero could have counted. Its energy hasn't been tested against measurement."], "structure": {"cell": {"a": 4.289, "b": 16.568, "c": 4.254}, "sites": [["La", "2a", 0, 0, 0], ["Mg", "4i", 0, 0.323, 0], ["Mg", "4j", 0, 0.1758, 0.5], ["Cu", "4j", 0, 0.4263, 0.5]], "relaxed_in": "r²SCAN", "starting_structure": "a calculated one from the Alexandria database"}, "values": {"unscreened_plasma_energy_of_free_electrons_eV": 5.44, "least_unscreened_plasma_energy_over_polarisations_eV": 4.66, "polarisation_of_plasmon_and_onset": "along c", "lowest_plasmon_eV": 11.2, "interband_onset_eV": null, "reflectance_percent": {"450 nm": 56, "550 nm": 71, "633 nm": 72, "650 nm": 72}, "permittivity_at_633_nm": {"ε1": -14, "ε2": 15}, "dip_in_reflectance": {"wavelength_nm": 460, "reflectance_percent": 55}, "interband_ε2": {"0.5 eV": 96, "0.75 eV": 49, "1 eV": 26, "1.25 eV": 27, "1.5 eV": 22, "2 eV": 14, "3 eV": 11, "5 eV": 2.9}, "plasmonic_quality_−ε1/ε2_at_633_nm": 0.91, "colour_CIELAB": {"L*": 87, "a*": -2, "b*": 11, "C*": 11}, "sunlight_absorbed_by_an_opaque_piece_percent": 26, "daylight_through_a_10_nm_film_percent": 31, "width_of_hyperbolic_range_eV": 0.0, "absorption_of_a_small_sphere_in_water_um2_per_um3": {"400 to 700 nm": 20, "700 to 1350 nm": 3.7}, "mean_interband_ε2_from_800_to_2500_nm": 38}, "ground_state": {"method": "r²SCAN", "program": "dft", "energy_above_hull_meV_per_atom": 40, "magnetic_order": "none"}, "notes_on_the_results": {"notes": ["The free electrons' plasma energy is 5.44 eV (5.7 along a, 4.7 along b and 5.9 along c). The plasmon is given for light polarised along c, where the crystal conducts best. With the transitions between bands, the lowest plasmon lies at 11.20 eV, where that polarisation's ε₁ rises through zero and ε₂, with the free electrons' part, is 0.37.", "Up to 8 eV, the mean ε₂ of the transitions between bands has a local peak of 11 at 2.9 eV. For light polarised along c, the ε₂ of the transitions between bands is already over 1 at 0.3 eV, the lowest energy that is looked at, so no onset is given. A clear window, in which it stays under 1 just above the plasmon, is looked for only where the plasmon lies under 5 eV.", "At 633 nm, depending on the polarisation, it reflects 74% along a, 67% along b and 75% along c, a contrast of 8 points.", "The absorption of a small sphere of it in water has no strong, clear peak between 0.5 and 5 eV, but rises to 169 μm² per μm³ by 5 eV. The sphere's plasmon needs ε₁ near −3.5 and a small ε₂.", "The remaining notes are on the crystal's structure and ground state.", "Another structure of this formula, one from Alexandria in space group P4_2/mnm, lies 12 meV per atom below the crystal."]}, "run_times": {"this_property": ["r²SCAN single point with independent-particle optics (7 atoms, 400 k-points, 100-point k-mesh for the optics, 103 bands, k·p interpolation between the k-points): 87 s on 4 vCPUs (Intel Xeon)."]}}